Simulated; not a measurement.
{"material": "P6₃/mmc Ta₂GaC(0001) on R-3m Bi(0001)", "family": "joints between two conductors", "design": {"substrate": "Bi", "film": "Ta2GaC", "fit": 1}, "method": "One abrupt interface between two stoichiometric slabs in vacuum, at 0 K, with the film strained to the substrate. Indices are on the axes of each space group's standard setting. Each crystal was relaxed beforehand in r²SCAN+rVV10 in VASP. The learned potential PET-MAD ranked its faces and endings, and with D3 chose the arrangement, and but for magnetic metals and some other magnets set the film's thinning and inner displacements and each slab's far face, which DFT holds as they are. r²SCAN+rVV10 in our DFT code (PAW, 480 eV, dipole correction) relaxed up to 6 Å on each side of the interface, and the same atoms of each slab alone, for up to three pairs of endings. The values are those of the pair with the highest work of separation less the cost of its two cuts, which is the potential's less what the bare slabs gain in DFT.", "check_against_measurements": {"summary": "The works were compared with published values for 30 pairs. The 6 pairs of solid elements, whose values rest on estimated surface energies, were 0.27 J/m² off (root mean square), but the 24 of a metal on a carbide, nitride or boride, mostly measured as liquid drops and then raised by 28% (the median by which the solid metals' calculated surface energies exceed their liquids' measured surface tensions), were 1.3 J/m² too high on average, and their differences hardly beat predicting none (1.15 against 1.26 J/m²). The work functions of 41 faces, nearly all of elements, were 0.31 eV off, and 0.11 eV too low on average. Works between other compounds, and the distance, are unchecked. About a fifth of the library was added after this comparison: most of its magnets, ordered alloys and semimetals, every crystal of over 24 atoms, and those with Pr, Nd or a noble gas.", "properties": {"work of separation": {"bar": "missed, with an error in a change of 1.18 J/m², against a bar of 0.45 and 1.44 for predicting no change", "least_change_taken_as_resolved": "1.45 J/m²"}, "contact potential": {"bar": "missed, with an error in a change of 0.41 eV, against a bar of 0.30 and 0.82 for predicting no change", "least_change_taken_as_resolved": "0.45 eV"}}}, "warnings": ["Nothing tests how far the two crystals would react in time, or whether this interface could be grown. Other faces, endings or oxygen contents can give very different values."], "caution": "Some of these results are doubtful; see the notes after them.", "substrate": {"formula": "Bi", "space_group": "R-3m", "lattice_lengths_A": [4.524, 4.524, 12.052], "face": "(0001)", "cells_in_the_ending": 1, "outer_planes_before_relaxing": "Bi, Bi at 1.6 Å", "bare_work_function_eV": 4.11}, "film": {"formula": "Ta2GaC", "space_group": "P6_3/mmc", "lattice_lengths_A": [3.097, 3.097, 13.534], "face": "(0001)", "cells_in_the_ending": 1, "outer_planes_before_relaxing": "Ta, C at 1.2 Å, Ta at 2.5 Å", "on_the_relaxed_bare_face": "each element's outermost atom lies at a depth of 0.0 Å for Ta, 1.2 Å for C and 4.7 Å for Ga", "note": "The lattice lengths are the unstrained crystal's, and the bare levels the strained film's.", "bare_work_function_eV": 5.18}, "fit": "9 cells of Ta₂GaC(0001) on 4 of Bi(0001), with [2-1-10] along [1-210], in 70.9 Å² and 96 atoms; the film is strained by −2.6% and −2.6% in the plane and +2.4% along its normal", "values": {"work_of_separation_J_per_m2": 1.67, "shortest_distance_across_A": 2.8, "contact_potential_eV": 1.07}, "standard_errors": {}, "definitions": {"work_of_separation_J_per_m2": "The energy to part the interface into two relaxed slabs, with the film still strained.", "shortest_distance_across_A": "The shortest distance between an atom of the substrate and one of the film.", "contact_potential_eV": "The film's work function less the substrate's, on the bare faces that join."}, "search": ["the learned potential PET-MAD, with D3's dispersion, relaxed 32 placings of 2 pairs of endings, and has a work of separation of 1.81 J/m² for this one", "Bi ends, before relaxing and in one cell of its face, in Bi, Bi at 1.6 Å", "Ta₂GaC ends, before relaxing and in one cell of its face, in Ta, C at 1.2 Å, Ta at 2.5 Å"], "other_endings": ["in the same DFT with Ta₂GaC ending in Ga, Ta at 2.1 Å, which ranks 0.62 J/m² behind: contact potential +0.38 eV and work of separation 1.14 J/m², with a bare work function of 4.50 eV for Ta₂GaC and Ga–Bi nearest across (its joined cell's furthest atom, of Bi, moved 1.28 Å; less sure, for a rearranged joined cell)"], "bonding": "shortest distance across 2.80 Å (Ta–Bi, the film's atom first); contacts within 1.17 times their covalent radii and 0.7 Å of both atoms' shortest: Ta–Bi 16.9 per nm² at 2.80–3.45 Å", "structure": {"cell_A": [[9.047, 0.0, 0.0], [-4.524, 7.835, 0.0], [0.0, 0.0, 38.4]], "symbols": "Bi Bi Bi Bi Bi Bi Bi Bi Bi Bi Bi Bi Bi Bi Bi Bi Bi Bi Bi Bi Bi Bi Bi Bi Ga Ta C Ta Ga Ta C Ta Ga Ta C Ta Ga Ta C Ta Ga Ta C Ta Ga Ta C Ta Ga Ta C Ta Ga Ta C Ta Ga Ta C Ta Ga Ta C Ta Ga Ta C Ta Ga Ta C Ta Ga Ta C Ta Ga Ta C Ta Ga Ta C Ta Ga Ta C Ta Ga Ta C Ta Ga Ta C Ta", "substrate_atoms": 24, "positions_from_the_learned_potential_A": [[-0.01, 2.62, 7.23], [2.25, 3.92, 8.83], [2.26, 1.3, 11.38], [-0.0, 2.55, 13.04], [4.52, 0.04, 15.14], [2.39, 1.39, 16.94], [-2.27, 6.53, 7.23], [4.52, 0.01, 8.83], [-0.0, 5.22, 11.38], [-2.31, 6.56, 13.05], [2.29, 3.91, 15.14], [-0.02, 5.23, 16.96], [4.52, 2.62, 7.23], [6.78, 3.92, 8.83], [6.78, 1.3, 11.38], [4.52, 2.61, 13.06], [0.0, 0.0, 15.14], [6.65, 1.38, 16.95], [2.26, 6.53, 7.23], [9.04, 0.01, 8.83], [4.52, 5.22, 11.38], [2.31, 6.56, 13.04], [6.75, 3.89, 15.15], [4.52, 5.07, 16.94], [-1.49, 4.35, 31.17], [6.05, 3.49, 28.99], [-2.99, 5.23, 27.71], [-1.49, 4.36, 26.41], [6.05, 3.48, 24.23], [-1.49, 4.36, 22.04], [-3.0, 5.22, 20.76], [6.06, 3.49, 19.45], [1.53, 4.35, 31.17], [0.02, 3.49, 28.99], [0.02, 5.23, 27.71], [1.53, 4.36, 26.41], [0.02, 3.48, 24.23], [1.53, 4.36, 22.04], [0.02, 5.23, 20.75], [0.02, 3.48, 19.51], [4.54, 4.35, 31.17], [3.04, 3.49, 28.99], [3.04, 5.23, 27.71], [4.54, 4.36, 26.41], [3.03, 3.48, 24.23], [4.54, 4.34, 22.04], [3.04, 5.22, 20.76], [3.03, 3.49, 19.46], [0.02, 1.74, 31.17], [7.56, 0.88, 28.99], [-1.49, 2.62, 27.71], [0.02, 1.75, 26.41], [7.56, 0.87, 24.23], [0.02, 1.76, 22.07], [-1.5, 2.62, 20.76], [7.58, 0.86, 19.56], [3.04, 1.74, 31.17], [1.53, 0.88, 28.99], [1.53, 2.62, 27.71], [3.03, 1.75, 26.41], [1.53, 0.87, 24.23], [3.05, 1.76, 22.04], [1.54, 2.62, 20.76], [1.51, 0.87, 19.56], [6.05, 1.74, 31.17], [4.54, 0.88, 28.99], [4.55, 2.62, 27.71], [6.05, 1.75, 26.41], [4.54, 0.87, 24.23], [6.04, 1.76, 22.04], [4.55, 2.62, 20.7], [4.54, 0.87, 19.46], [-3.0, 6.97, 31.17], [4.54, 6.1, 28.99], [0.02, 0.0, 27.71], [-3.0, 6.97, 26.41], [4.54, 6.09, 24.23], [-2.98, 6.96, 22.07], [0.02, 0.01, 20.84], [4.54, 6.12, 19.56], [0.02, 6.97, 31.17], [-1.49, 6.1, 28.99], [3.04, 0.0, 27.71], [0.02, 6.97, 26.41], [-1.49, 6.09, 24.23], [0.02, 6.98, 22.04], [3.04, 0.01, 20.77], [-1.5, 6.11, 19.52], [3.04, 6.97, 31.17], [1.53, 6.1, 28.99], [6.05, 0.0, 27.71], [3.03, 6.97, 26.41], [1.53, 6.09, 24.23], [3.02, 6.96, 22.07], [6.05, 0.01, 20.76], [1.54, 6.11, 19.51]], "relaxed_positions_A": [[-0.01, 2.62, 7.23], [2.25, 3.92, 8.83], [2.26, 1.3, 11.38], [-0.04, 2.6, 13.03], [4.6, 0.04, 15.23], [2.33, 1.3, 16.94], [-2.27, 6.53, 7.23], [4.52, 0.01, 8.83], [-0.0, 5.22, 11.38], [-2.32, 6.56, 13.04], [2.28, 3.91, 15.34], [-0.12, 5.28, 17.0], [4.52, 2.62, 7.23], [6.78, 3.92, 8.83], [6.78, 1.3, 11.38], [4.45, 2.65, 13.07], [0.05, -0.03, 15.18], [6.75, 1.33, 16.97], [2.26, 6.53, 7.23], [9.04, 0.01, 8.83], [4.52, 5.22, 11.38], [2.24, 6.56, 13.02], [6.78, 3.83, 15.22], [4.56, 5.16, 16.95], [-1.46, 4.34, 31.22], [6.09, 3.48, 29.04], [-2.96, 5.22, 27.76], [-1.46, 4.35, 26.47], [6.08, 3.47, 24.28], [-1.47, 4.35, 22.07], [-2.96, 5.2, 20.8], [6.09, 3.47, 19.51], [1.56, 4.34, 31.22], [0.05, 3.48, 29.04], [0.05, 5.22, 27.76], [1.56, 4.35, 26.47], [0.05, 3.47, 24.28], [1.55, 4.35, 22.08], [0.05, 5.22, 20.78], [0.06, 3.46, 19.56], [4.58, 4.34, 31.22], [3.07, 3.48, 29.04], [3.07, 5.22, 27.76], [4.58, 4.35, 26.47], [3.07, 3.47, 24.28], [4.56, 4.34, 22.07], [3.06, 5.2, 20.8], [3.08, 3.46, 19.52], [0.05, 1.73, 31.22], [7.59, 0.87, 29.04], [-1.45, 2.6, 27.76], [0.05, 1.73, 26.47], [7.59, 0.86, 24.28], [0.04, 1.75, 22.1], [-1.47, 2.61, 20.8], [7.61, 0.85, 19.6], [3.07, 1.73, 31.22], [1.56, 0.87, 29.04], [1.56, 2.6, 27.76], [3.07, 1.73, 26.47], [1.56, 0.86, 24.28], [3.06, 1.74, 22.07], [1.57, 2.61, 20.8], [1.57, 0.85, 19.6], [6.08, 1.73, 31.22], [4.58, 0.87, 29.04], [4.58, 2.6, 27.76], [6.08, 1.73, 26.47], [4.57, 0.86, 24.28], [6.07, 1.74, 22.07], [4.58, 2.6, 20.77], [4.58, 0.86, 19.51], [-2.96, 6.96, 31.22], [4.58, 6.09, 29.04], [0.05, -0.01, 27.76], [-2.96, 6.96, 26.47], [4.57, 6.08, 24.28], [-2.96, 6.95, 22.09], [0.05, -0.01, 20.85], [4.59, 6.08, 19.6], [0.05, 6.96, 31.22], [-1.45, 6.09, 29.04], [3.07, -0.01, 27.76], [0.05, 6.96, 26.47], [-1.46, 6.08, 24.28], [0.04, 6.96, 22.07], [3.08, -0.0, 20.81], [-1.46, 6.09, 19.55], [3.07, 6.96, 31.22], [1.56, 6.09, 29.04], [6.09, -0.01, 27.76], [3.07, 6.96, 26.47], [1.56, 6.08, 24.28], [3.05, 6.96, 22.1], [6.07, -0.01, 20.8], [1.58, 6.08, 19.56]], "largest_force_eV_per_A": 0.055}, "notes_on_the_results": {"warnings": ["Bi has few states at its Fermi level, which its faces, strain or doping can therefore move, and it's calculated without spin–orbit coupling."]}, "run_times": ["structure search with the learned potential PET-MAD and D3 (96 atoms): 114 s on 16 vCPUs (AMD EPYC).", "r²SCAN+rVV10 relaxation of a slab in our DFT code, 5 runs (24 to 96 atoms): 39 to 399 s each on 16 vCPUs (AMD EPYC, Intel Xeon).", "r²SCAN+rVV10 single point of a slab in our DFT code, 4 runs (72 to 96 atoms): 114 to 620 s each on 60 vCPUs (Intel Xeon).", "r²SCAN+rVV10 single point of a slab in our DFT code (24 atoms): 58 s on 16 vCPUs (AMD EPYC)."]}